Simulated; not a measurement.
{"formula": "Nb5Te4", "space_group": "I4/m", "property": "dilute substitutional solute", "of": {"solute": "Zn"}, "method": {"name": "r²SCAN supercell, relaxed in a fixed cell and corrected for its strain", "program": "dft", "known_error": "In pure non-magnetic metals, plain r²SCAN missed 22 measured heats of solution by 0.13 eV on average and up to 0.5, 32 changes of volume by 0.6 Å³ and up to 3.8, with transition metals' the worst, and 18 bindings with a vacancy by 0.07 eV and up to 0.2, and all three heats at saturation were 0.3 to 0.7 eV too high; no compound was checked."}, "notes": ["One atom of Zn took the place of one of Te or Nb in a supercell of 54 atoms that repeats every 10.4 Å, and the atoms were relaxed in the fixed cell. Each of three unlike sites was calculated.", "An element's sites are numbered in the order in which the structure lists them.", "The values leave out spin–orbit coupling.", "The remaining notes are on the crystal's structure and ground state.", "A real form can lie above another if it is made at high pressure or temperature. DFT can also misrank two forms, as r²SCAN puts rutile above anatase, and hcp Co above bcc."], "values": {"replaces": "Te", "heat_of_solution_from_its_element_eV": 0.42, "chemical_potential_of_the_replaced_atom_for_that_heat_from_its_element_eV": -1.03, "heat_of_solution_at_saturation_eV": 0.8, "change_of_volume_Å3_per_solute_atom": -6.7}, "structure": {"cell": {"a": 10.377, "c": 3.709}, "sites": [["Nb", "2a", 0, 0, 0], ["Nb", "8h", 0.3131, 0.382, 0], ["Te", "8h", 0.0624, 0.2844, 0]], "relaxed_in": "r²SCAN", "starting_structure": "a measured one from the Crystallography Open Database"}, "ground_state": {"method": "r²SCAN", "program": "dft", "energy_above_hull_meV_per_atom": 17, "magnetic_order": "none"}, "notes_on_the_results": {"notes": ["Its heat of solution on Te is 0.42 eV, counted from hcp Zn (space group P6_3/mmc). That is for the growth of the host that favours the solute most, with a chemical potential, counted from the element at 0 K, of −1.03 eV for Te, in equilibrium with elemental Nb and solid Nb₉Te₈ (structure by analogy). The heat would be 0.68 eV on Nb2 and 1.10 eV on Nb1, in the growth that favours each. At saturation the heat on Te is 0.80 eV, with chemical potentials, counted from the elements at 0 K, of −0.38 eV for Zn and −1.03 eV for Te, in equilibrium with elemental Nb, solid Nb₉Te₈ (structure by analogy) and solid Nb₆Zn₇ from the Materials Project. That heat depends on how stable solid Nb₉Te₈ really is, for which only a predicted structure was used. The higher the heat at saturation, the less dissolves.", "With the Zn on Te, relaxing moves the nearest atoms: 6 Nb by 0.05 Å inwards on average. The Zn ends 0.09 Å off the site, and as nearest neighbours has 6 Nb at 2.69 to 2.95 Å. By the cell's stress and the host's bulk modulus, each atom of Zn would shrink the crystal by 6.7 Å³, or 30% of a mean atom's volume. This state has no moments, and no run started with one on the solute.", "On Nb2 the Zn would change the volume by +6.3 Å³, ends 0.53 Å off the site, and has 4 Nb at 2.68 to 2.88 Å and 5 Te at 2.82 to 3.16 Å. On Nb1 it would change the volume by +3.7 Å³, and has 9 Nb at 2.75 to 3.04 Å and 4 Te at 3.25 Å.", "No site between the atoms was calculated. Each cell was relaxed again after the Zn had been pushed 0.3 Å off its place, so that no symmetry could hold it. That lowered the cell's energy by 0.25 eV for the lone Zn on Nb1, and the results above are for that form. A lower form may still have been missed. Zero-point motion and the entropy of vibrations are left out.", "The remaining notes are on the crystal's structure and ground state.", "The crystal lies 17 meV per atom above another structure of this formula, one from the Materials Project in space group I4/m too, with much the same sites but 8% larger in volume."]}, "run_times": {"this_property": ["Choice of a supercell: 3 s on 16 vCPUs (AMD EPYC).", "r²SCAN single point (9 atoms, 768 k-points): 9 s on 16 vCPUs (AMD EPYC).", "r²SCAN single point, 12 runs: from 11 s (9 atoms, 768 k-points) to 3.6 min (54 atoms, 128 k-points) on 16 vCPUs (AMD EPYC), summing to 22 min.", "r²SCAN relaxation in a fixed cell, 10 runs (54 atoms, 3×3×3 k-mesh): from 36 s (6 steps) to 3.4 min (10 steps) on 16 vCPUs (AMD EPYC), summing to 18 min.", "Together these used 11 vCPU-hours.", "Its runs, timed or not, include those on the perfect crystal, but not any shared ones behind its elements' energies and its competing phases."]}}